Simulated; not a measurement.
{"formula": "Zn0.5Mn0.5S", "space_group": "F-43m", "property": "random alloy", "of": {"alloy": "Zn1-xMnxS", "x": 0.5}, "method": {"name": "r²SCAN on a special quasirandom cell of 64 atoms, at 0 K and without the entropy of mixing; the gap is HSE06's without spin–orbit coupling, from that cell's highest filled level to its lowest empty one", "program": "The DFT code, and icet 4.0 for the arrangement", "known_error": "In our tests on eight chalcogenides of divalent manganese, HSE06 missed the measured gap by 0.3 eV on average, and was about 1 eV too narrow in the one oxide."}, "notes": ["The gap is that of one small arrangement, whose outermost levels may lie on a few atoms, so it can differ in a larger cell.", "The cell's spins were started in the antiferromagnetic order that was found for MnS. No other start was tried, so a lower state may exist, and a real alloy's spins may be disordered. The mixing energy is taken from each end member's own lowest state, which for ZnS has no moments.", "Without a U, r²SCAN's gap in a compound with moments on an open d shell can be several times too narrow, or missing.", "r²SCAN can choose the wrong magnetic order for an end member, or give one to a crystal that really has none.", "The distances are means over each shared site's 4 nearest atoms.", "The formation energy is relative to hcp Zn, antiferromagnetic δ-Mn (lower in r²SCAN than its usual form) and orthorhombic S₈."], "values": {"band_gap_eV": 3.38, "mixing_energy_meV_per_atom": 14.9, "interaction_parameter_eV_per_shared_site": 0.119, "formation_energy_eV_per_atom": -1.036, "net_spin_moment_μB_per_atom": 0.0, "mean_sizes_of_spin_moments_in_atomic_spheres_μB": {"Mn": 4.13}, "density_g_per_cm3": 3.73, "volume_Å3_per_atom": 20.5, "volume_above_vegards_law_percent": 0.5, "mean_nearest_neighbour_distances_Å": {"Zn–S": 2.34, "Mn–S": 2.4}}, "structure": {"cell": {"a": 5.474}, "sites": [[{"Zn": 0.5, "Mn": 0.5}, "4a", 0, 0, 0], ["S", "4c", 0.25, 0.25, 0.25]], "relaxed_in": "r²SCAN", "starting_structure": "one between the relaxed ZnS and MnS, both begun in the structure of ZnS, which is a measured one from the Crystallography Open Database"}, "ground_state": {"method": "r²SCAN", "program": "dft", "energy_above_hull_meV_per_atom": 15}, "notes_on_the_results": {"notes": ["The search for the arrangement kept half of the Mn atoms on the sites of each direction of spin, as a random alloy has them on average.", "The structure is the supercell's average, in ZnS's symmetry, and the atoms lie up to 0.09 Å from its sites. A learned potential took the relaxation's first steps, and DFT finished it.", "The MnS on the hull lies 45 meV per atom below its usual form, which is in space group Fm-3m (COD 9008675).", "Another structure of this formula, one built by analogy with a form of ZnMnSe₂, in space group R3m, lies 2 meV per atom above the crystal, which counts as a tie, and has nearly the same volume."]}, "run_times": {"this_property": ["r²SCAN single point, 15 runs: from 5 s (2 atoms, 6×6×6 k-mesh, spin-polarised) to 19 s (8 atoms, 256 k-points, spin-polarised) on 4 vCPUs (Intel Xeon), summing to 2.5 min.", "r²SCAN single point (64 atoms, 36 k-points, spin-polarised): 7.4 min on 16 vCPUs (Intel Xeon).", "r²SCAN relaxation, 4 runs: from 4 s (2 atoms, 6×6×6 k-mesh, 4 steps) to 18 s (8 atoms, 75 k-points, spin-polarised, 5 steps) on 4 vCPUs (Intel Xeon), summing to 40 s.", "r²SCAN relaxation (64 atoms, 12 k-points, spin-polarised, 4 steps): 3.1 min on 16 vCPUs (Intel Xeon).", "r²SCAN single point with band energies, 3 runs: from 4 s (2 atoms, 6×6×6 k-mesh, bands at 2 k-points) to 17 s (8 atoms, 256 k-points, bands at 11 k-points, spin-polarised) on 4 vCPUs (Intel Xeon), summing to 26 s.", "r²SCAN single point with band energies, 3 runs (spin-polarised): from 13 s (8 atoms, 256 k-points, bands at 62 k-points) to 5.7 min (64 atoms, 36 k-points, bands at 44 k-points) on 16 vCPUs (Intel Xeon), summing to 9.6 min.", "The learned potential PET-OMat, first guess at the structure, which DFT may not use (2 atoms): 8 s on 4 vCPUs (AMD EPYC).", "The learned potential PET-OMat, relaxations of the shaken end members, with the choice of their supercell (64 atoms): 21 s on 4 vCPUs (AMD EPYC).", "icet and the learned potential PET-OMat, search for a special quasirandom structure, and its relaxation to start DFT from, 2 runs (64 atoms): 15 to 31 s each on 4 vCPUs.", "HSE06 single point (64 atoms, 4 k-points, spin-polarised): 3.2 min on 32 vCPUs (Intel Xeon).", "Together these used 7.4 vCPU-hours.", "Its runs, timed or not, include those on its pure end members."]}}